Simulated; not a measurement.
{"material": "monolayer WS₂ on NbN(100)", "family": "contacts to monolayer semiconductors", "design": {"channel": "WS2", "contact": "NbN", "face": null}, "system": "monolayer WS₂ on NbN(100)", "channel": "WS₂", "contact": "NbN", "contact_structure": "rock salt", "contact_face": "(100)", "method": "One unstrained sheet on a slab of the contact, relaxed in r²SCAN+rVV10 by our DFT code, with 0.1 eV of Gaussian smearing, from a structure that the learned potential PET-MAD had chosen and relaxed. The free sheet's HSE06 band edges, with spin–orbit shifts from r²SCAN in VASP, are placed by the electrostatic potential at the sheet's innermost atoms. The values are the cells' weighted mean.", "check_against_measurements": {"summary": "Against published spectra of 18 monolayers on clean conductors (such as those of Bruix et al.), hole barriers were 0.20 eV off (root mean square, and 0.64 at worst), and the change from one channel to another 0.13 eV off, while three monolayer transistors' electron barriers (Xing et al. and Liu et al.) were 0.16 to 0.63 eV under the calculated ones. The change from one contact to another is much less sure: in those spectra it was 0.23 eV off, no better than predicting no change (0.20), and in devices, mostly of thicker flakes that were calculated as one sheet, it was 0.34 eV off against 0.42, a gain that rests on one laboratory's series, with only 5 of 14 large calculated changes measured at half their size or more. One more measured contact gave no result, as its relaxation didn't settle. A later comparison, with one spectrum each of MoSSe, WSSe, PtTe₂, phosphorene, arsenene and PbI₂ (such as that of Sakano et al.), was worse: their hole barriers were 0.38 eV off (0.73 for phosphorene), and a change of channel 0.41 eV, against 0.73 for predicting none. Beyond those, only the dichalcogenides of Mo and W, PtSe₂, InSe and GaSe were compared. The other properties, the metallic compounds and most of the other contacts weren't.", "properties": {"electron barrier": {"bar": "missed, with an error of 0.23 eV in a change of contact in spectra, against 0.20 for predicting no change, though it met the bar in devices and, over all the spectra, for a change of channel", "least_change_taken_as_resolved": "0.45 eV"}, "hole barrier": {"bar": "missed, with an error of 0.23 eV in a change of contact in spectra, against 0.20 for predicting no change, though it met the bar in devices and, over all the spectra, for a change of channel", "least_change_taken_as_resolved": "0.45 eV"}}, "failed": {"a barrier's change between two contacts, against spectra": "an error in a change of 0.23 eV, against a bar of 0.40 and 0.20 for predicting no change, though it beat that against devices"}}, "limits": "This is an ideal, clean and static contact to an undoped sheet, unlike a metal that is evaporated straight onto one. The free sheet's edges are moved rigidly, which leaves out the contact's screening of the gap and the mixing of their states. Barriers read from transistors can be far lower. Only pure Fe, Co and Ni have spin, and no charge density wave is looked for, though a contact's free top layer can relax into one. The sheet can shift one thin slab's work function by up to about 0.3 eV.", "caution": "Some of these results are doubtful; see the notes after them.", "definitions": "The electron barrier is the sheet's conduction edge less the Fermi level, and the hole barrier the Fermi level less its valence edge. The spacing is between the two facing planes of atoms. The work of separation parts the two without letting either relax.", "free_sheet": {"structure": "2H", "lattice_A": [3.17, 3.17], "ionisation_energy_eV": 5.89, "electron_affinity_eV": 3.823}, "values": {"electron_barrier_eV": 0.251, "hole_barrier_eV": 1.816, "work_function_of_slab_underside_eV": 3.205, "vacuum_level_change_on_adding_sheet_eV": 0.902, "rigid_work_of_separation_J_per_m2": 1.012, "spacing_between_outer_planes_A": 2.816}, "cells": [{"contact_thickness": "4 planes", "contact_strains": [0.018, 0.0076], "area_A2": 69.6, "weight": 0.5, "values": {"electron_barrier_eV": 0.218, "hole_barrier_eV": 1.848, "work_function_of_slab_underside_eV": 3.195, "vacuum_level_change_on_adding_sheet_eV": 0.871, "rigid_work_of_separation_J_per_m2": 0.95, "spacing_between_outer_planes_A": 2.803}, "largest_force_eV_per_A": 0.03, "structure_from_learned_potential": {"cell_A": [[3.17, 0.0, 0.0], [0.0, 21.959, 0.0], [0.0, 0.0, 27.182]], "symbols": ["W", "S", "S", "W", "S", "S", "W", "S", "S", "W", "S", "S", "W", "S", "S", "W", "S", "S", "W", "S", "S", "W", "S", "S", "Nb", "Nb", "Nb", "Nb", "Nb", "Nb", "Nb", "N", "N", "N", "N", "N", "N", "N", "Nb", "Nb", "Nb", "Nb", "Nb", "Nb", "Nb", "N", "N", "N", "N", "N", "N", "N", "Nb", "Nb", "Nb", "Nb", "Nb", "Nb", "Nb", "N", "N", "N", "N", "N", "N", "N", "Nb", "Nb", "Nb", "Nb", "Nb", "Nb", "Nb", "N", "N", "N", "N", "N", "N", "N"], "positions_A": [[2.238, 14.197, 18.26], [2.249, 16.12, 19.709], [2.279, 15.939, 16.594], [3.836, 16.96, 18.096], [3.808, 18.804, 19.639], [3.769, 18.791, 16.499], [2.218, 19.723, 18.073], [2.245, 21.488, 19.723], [2.273, 21.643, 16.608], [3.835, 22.49, 18.21], [3.817, 24.204, 19.91], [3.802, 24.432, 16.78], [2.228, 25.226, 18.41], [2.24, 26.962, 20.101], [2.251, 27.143, 16.98], [3.827, 27.962, 18.586], [3.82, 29.776, 20.182], [3.812, 29.793, 17.05], [2.234, 30.691, 18.611], [2.243, 32.594, 20.094], [2.255, 32.434, 16.972], [3.828, 33.427, 18.475], [3.823, 35.365, 19.9], [3.805, 35.126, 16.77], [0.154, 18.798, 13.679], [-0.144, 15.662, 13.654], [0.105, 12.536, 13.65], [-0.063, 9.367, 13.641], [-0.061, 6.258, 13.641], [0.113, 3.094, 13.651], [-0.138, -0.034, 13.653], [1.592, 20.361, 13.834], [1.592, 17.228, 13.831], [1.581, 14.093, 13.841], [1.586, 10.95, 13.84], [1.546, 7.813, 13.861], [1.589, 4.677, 13.842], [1.59, 1.535, 13.843], [1.585, 20.391, 11.695], [1.585, 17.254, 11.695], [1.585, 14.117, 11.695], [1.585, 10.98, 11.695], [1.585, 7.843, 11.695], [1.585, 4.706, 11.695], [1.585, 1.568, 11.695], [0.0, 0.0, 11.485], [0.0, 18.822, 11.485], [0.0, 15.685, 11.485], [0.0, 12.548, 11.485], [0.0, 9.411, 11.485], [0.0, 6.274, 11.485], [0.0, 3.137, 11.485], [0.0, 0.0, 9.188], [0.0, 18.822, 9.188], [0.0, 15.685, 9.188], [0.0, 12.548, 9.188], [0.0, 9.411, 9.188], [0.0, 6.274, 9.188], [0.0, 3.137, 9.188], [1.585, 1.568, 9.392], [1.585, 20.391, 9.392], [1.585, 17.254, 9.392], [1.585, 14.117, 9.392], [1.585, 10.98, 9.392], [1.585, 7.843, 9.392], [1.585, 4.706, 9.392], [1.585, 1.568, 7.27], [1.585, 20.391, 7.27], [1.585, 17.254, 7.27], [1.585, 14.117, 7.27], [1.585, 10.98, 7.27], [1.585, 7.843, 7.27], [1.585, 4.706, 7.27], [0.0, 3.137, 7.0], [0.0, 0.0, 7.0], [0.0, 18.822, 7.0], [0.0, 15.685, 7.0], [0.0, 12.548, 7.0], [0.0, 9.411, 7.0], [0.0, 6.274, 7.0]]}, "structure_after_dft": {"cell_A": [[3.17, 0.0, 0.0], [0.0, 21.959, 0.0], [0.0, 0.0, 27.182]], "symbols": ["W", "S", "S", "W", "S", "S", "W", "S", "S", "W", "S", "S", "W", "S", "S", "W", "S", "S", "W", "S", "S", "W", "S", "S", "Nb", "Nb", "Nb", "Nb", "Nb", "Nb", "Nb", "N", "N", "N", "N", "N", "N", "N", "Nb", "Nb", "Nb", "Nb", "Nb", "Nb", "Nb", "N", "N", "N", "N", "N", "N", "N", "Nb", "Nb", "Nb", "Nb", "Nb", "Nb", "Nb", "N", "N", "N", "N", "N", "N", "N", "Nb", "Nb", "Nb", "Nb", "Nb", "Nb", "Nb", "N", "N", "N", "N", "N", "N", "N"], "positions_A": [[2.32, 14.2, 18.094], [2.366, 16.128, 19.554], [2.409, 15.988, 16.464], [3.951, 17.023, 17.982], [3.886, 18.854, 19.542], [3.841, 18.844, 16.416], [2.294, 19.757, 17.978], [2.376, 21.582, 19.556], [2.417, 21.69, 16.479], [3.968, 22.606, 18.054], [3.91, 24.29, 19.758], [3.882, 24.54, 16.594], [2.318, 25.302, 18.257], [2.344, 27.0, 19.983], [2.355, 27.249, 16.859], [3.929, 28.028, 18.493], [3.914, 29.82, 20.115], [3.907, 29.856, 16.981], [2.328, 30.736, 18.542], [2.338, 32.656, 19.984], [2.35, 32.436, 16.854], [3.921, 33.457, 18.344], [3.904, 35.402, 19.734], [3.878, 35.114, 16.591], [0.019, 18.843, 13.763], [-0.202, 15.818, 13.776], [0.295, 12.63, 13.767], [-0.272, 9.346, 13.73], [-0.276, 6.31, 13.733], [0.279, 3.048, 13.768], [-0.171, -0.109, 13.773], [1.516, 20.351, 13.964], [1.494, 17.32, 13.951], [1.657, 14.203, 13.921], [1.582, 10.985, 13.922], [1.344, 7.83, 14.0], [1.57, 4.681, 13.931], [1.65, 1.483, 13.929], [1.585, 20.391, 11.775], [1.585, 17.254, 11.775], [1.585, 14.117, 11.775], [1.585, 10.98, 11.775], [1.585, 7.843, 11.775], [1.585, 4.706, 11.775], [1.585, 1.568, 11.775], [0.0, 0.0, 11.585], [0.0, 18.822, 11.585], [0.0, 15.685, 11.585], [0.0, 12.548, 11.585], [0.0, 9.411, 11.585], [0.0, 6.274, 11.585], [0.0, 3.137, 11.585], [0.0, 0.0, 9.305], [0.0, 18.822, 9.305], [0.0, 15.685, 9.305], [0.0, 12.548, 9.305], [0.0, 9.411, 9.305], [0.0, 6.274, 9.305], [0.0, 3.137, 9.305], [1.585, 1.568, 9.491], [1.585, 20.391, 9.491], [1.585, 17.254, 9.491], [1.585, 14.117, 9.491], [1.585, 10.98, 9.491], [1.585, 7.843, 9.491], [1.585, 4.706, 9.491], [1.585, 1.568, 7.374], [1.585, 20.391, 7.374], [1.585, 17.254, 7.374], [1.585, 14.117, 7.374], [1.585, 10.98, 7.374], [1.585, 7.843, 7.374], [1.585, 4.706, 7.374], [0.0, 3.137, 7.042], [0.0, 0.0, 7.042], [0.0, 18.822, 7.042], [0.0, 15.685, 7.042], [0.0, 12.548, 7.042], [0.0, 9.411, 7.042], [0.0, 6.274, 7.042]]}}, {"contact_thickness": "5 planes", "contact_strains": [0.018, 0.0076], "area_A2": 69.6, "weight": 0.5, "values": {"electron_barrier_eV": 0.283, "hole_barrier_eV": 1.783, "work_function_of_slab_underside_eV": 3.216, "vacuum_level_change_on_adding_sheet_eV": 0.933, "rigid_work_of_separation_J_per_m2": 1.073, "spacing_between_outer_planes_A": 2.83}, "largest_force_eV_per_A": 0.027, "structure_from_learned_potential": {"cell_A": [[3.17, 0.0, 0.0], [0.0, 21.959, 0.0], [0.0, 0.0, 29.279]], "symbols": ["W", "S", "S", "W", "S", "S", "W", "S", "S", "W", "S", "S", "W", "S", "S", "W", "S", "S", "W", "S", "S", "W", "S", "S", "Nb", "Nb", "Nb", "Nb", "Nb", "Nb", "Nb", "N", "N", "N", "N", "N", "N", "N", "Nb", "Nb", "Nb", "Nb", "Nb", "Nb", "Nb", "N", "N", "N", "N", "N", "N", "N", "Nb", "Nb", "Nb", "Nb", "Nb", "Nb", "Nb", "N", "N", "N", "N", "N", "N", "N", "Nb", "Nb", "Nb", "Nb", "Nb", "Nb", "Nb", "N", "N", "N", "N", "N", "N", "N", "Nb", "Nb", "Nb", "Nb", "Nb", "Nb", "Nb", "N", "N", "N", "N", "N", "N", "N"], "positions_A": [[2.367, 5.926, 20.711], [2.376, 7.766, 22.279], [2.39, 7.733, 19.148], [3.963, 8.658, 20.692], [3.956, 10.577, 22.148], [3.94, 10.376, 19.018], [2.37, 11.386, 20.516], [2.377, 13.326, 21.938], [2.402, 13.084, 18.812], [3.962, 14.124, 20.302], [3.942, 16.028, 21.777], [3.902, 15.888, 18.648], [2.354, 16.887, 20.178], [2.386, 18.716, 21.748], [2.426, 18.748, 18.624], [3.977, 19.664, 20.2], [3.948, 21.412, 21.859], [3.915, 21.592, 18.73], [2.356, 22.419, 20.35], [2.376, 24.13, 22.056], [2.395, 24.367, 18.93], [3.964, 25.157, 20.559], [3.954, 26.902, 22.238], [3.943, 27.057, 19.109], [-0.221, 18.806, 15.885], [0.221, 15.679, 15.882], [-0.199, 12.541, 15.862], [0.121, 9.379, 15.844], [0.067, 6.276, 15.841], [-0.178, 3.13, 15.854], [0.221, -0.017, 15.872], [1.599, 20.382, 15.961], [1.592, 17.238, 15.956], [1.586, 14.098, 15.966], [1.583, 10.953, 15.982], [1.639, 7.828, 16.009], [1.572, 4.708, 15.997], [1.586, 1.566, 15.976], [1.585, 20.391, 13.743], [1.585, 17.254, 13.743], [1.585, 14.117, 13.743], [1.585, 10.98, 13.743], [1.585, 7.843, 13.743], [1.585, 4.706, 13.743], [1.585, 1.568, 13.743], [0.0, 0.0, 13.836], [0.0, 18.822, 13.836], [0.0, 15.685, 13.836], [0.0, 12.548, 13.836], [0.0, 9.411, 13.836], [0.0, 6.274, 13.836], [0.0, 3.137, 13.836], [0.0, 0.0, 11.691], [0.0, 18.822, 11.691], [0.0, 15.685, 11.691], [0.0, 12.548, 11.691], [0.0, 9.411, 11.691], [0.0, 6.274, 11.691], [0.0, 3.137, 11.691], [1.585, 1.568, 11.466], [1.585, 20.391, 11.466], [1.585, 17.254, 11.466], [1.585, 14.117, 11.466], [1.585, 10.98, 11.466], [1.585, 7.843, 11.466], [1.585, 4.706, 11.466], [1.585, 1.568, 9.192], [1.585, 20.391, 9.192], [1.585, 17.254, 9.192], [1.585, 14.117, 9.192], [1.585, 10.98, 9.192], [1.585, 7.843, 9.192], [1.585, 4.706, 9.192], [0.0, 3.137, 9.43], [0.0, 0.0, 9.43], [0.0, 18.822, 9.43], [0.0, 15.685, 9.43], [0.0, 12.548, 9.43], [0.0, 9.411, 9.43], [0.0, 6.274, 9.43], [0.0, 3.137, 7.284], [0.0, 0.0, 7.284], [0.0, 18.822, 7.284], [0.0, 15.685, 7.284], [0.0, 12.548, 7.284], [0.0, 9.411, 7.284], [0.0, 6.274, 7.284], [1.585, 4.706, 7.0], [1.585, 1.568, 7.0], [1.585, 20.391, 7.0], [1.585, 17.254, 7.0], [1.585, 14.117, 7.0], [1.585, 10.98, 7.0], [1.585, 7.843, 7.0]]}, "structure_after_dft": {"cell_A": [[3.17, 0.0, 0.0], [0.0, 21.959, 0.0], [0.0, 0.0, 29.279]], "symbols": ["W", "S", "S", "W", "S", "S", "W", "S", "S", "W", "S", "S", "W", "S", "S", "W", "S", "S", "W", "S", "S", "W", "S", "S", "Nb", "Nb", "Nb", "Nb", "Nb", "Nb", "Nb", "N", "N", "N", "N", "N", "N", "N", "Nb", "Nb", "Nb", "Nb", "Nb", "Nb", "Nb", "N", "N", "N", "N", "N", "N", "N", "Nb", "Nb", "Nb", "Nb", "Nb", "Nb", "Nb", "N", "N", "N", "N", "N", "N", "N", "Nb", "Nb", "Nb", "Nb", "Nb", "Nb", "Nb", "N", "N", "N", "N", "N", "N", "N", "Nb", "Nb", "Nb", "Nb", "Nb", "Nb", "Nb", "N", "N", "N", "N", "N", "N", "N"], "positions_A": [[2.368, 5.958, 20.682], [2.379, 7.792, 22.256], [2.387, 7.758, 19.119], [3.964, 8.679, 20.666], [3.954, 10.608, 22.098], [3.941, 10.371, 18.961], [2.372, 11.4, 20.455], [2.392, 13.346, 21.858], [2.426, 13.069, 18.709], [3.975, 14.127, 20.225], [3.924, 16.04, 21.698], [3.877, 15.905, 18.58], [2.335, 16.914, 20.122], [2.406, 18.756, 21.677], [2.452, 18.785, 18.565], [3.997, 19.716, 20.144], [3.932, 21.467, 21.791], [3.893, 21.649, 18.652], [2.342, 22.478, 20.289], [2.383, 24.172, 22.003], [2.407, 24.43, 18.86], [3.971, 25.2, 20.514], [3.953, 26.929, 22.204], [3.944, 27.106, 19.064], [-0.246, 18.837, 15.985], [0.251, 15.707, 15.989], [-0.288, 12.577, 15.967], [0.106, 9.32, 15.894], [0.096, 6.378, 15.886], [-0.222, 3.125, 15.925], [0.252, 0.009, 15.987], [1.578, 20.396, 15.992], [1.593, 17.263, 15.986], [1.559, 14.116, 16.003], [1.585, 10.926, 15.996], [1.679, 7.842, 16.122], [1.589, 4.746, 16.016], [1.589, 1.587, 16.022], [1.585, 20.391, 13.768], [1.585, 17.254, 13.768], [1.585, 14.117, 13.768], [1.585, 10.98, 13.768], [1.585, 7.843, 13.768], [1.585, 4.706, 13.768], [1.585, 1.568, 13.768], [0.0, 0.0, 13.884], [0.0, 18.822, 13.884], [0.0, 15.685, 13.884], [0.0, 12.548, 13.884], [0.0, 9.411, 13.884], [0.0, 6.274, 13.884], [0.0, 3.137, 13.884], [0.0, 0.0, 11.718], [0.0, 18.822, 11.718], [0.0, 15.685, 11.718], [0.0, 12.548, 11.718], [0.0, 9.411, 11.718], [0.0, 6.274, 11.718], [0.0, 3.137, 11.718], [1.585, 1.568, 11.521], [1.585, 20.391, 11.521], [1.585, 17.254, 11.521], [1.585, 14.117, 11.521], [1.585, 10.98, 11.521], [1.585, 7.843, 11.521], [1.585, 4.706, 11.521], [1.585, 1.568, 9.296], [1.585, 20.391, 9.296], [1.585, 17.254, 9.296], [1.585, 14.117, 9.296], [1.585, 10.98, 9.296], [1.585, 7.843, 9.296], [1.585, 4.706, 9.296], [0.0, 3.137, 9.478], [0.0, 0.0, 9.478], [0.0, 18.822, 9.478], [0.0, 15.685, 9.478], [0.0, 12.548, 9.478], [0.0, 9.411, 9.478], [0.0, 6.274, 9.478], [0.0, 3.137, 7.36], [0.0, 0.0, 7.36], [0.0, 18.822, 7.36], [0.0, 15.685, 7.36], [0.0, 12.548, 7.36], [0.0, 9.411, 7.36], [0.0, 6.274, 7.36], [1.585, 4.706, 7.018], [1.585, 1.568, 7.018], [1.585, 20.391, 7.018], [1.585, 17.254, 7.018], [1.585, 14.117, 7.018], [1.585, 10.98, 7.018], [1.585, 7.843, 7.018]]}}], "notes_on_the_results": {"notes": ["in the first cell, the atoms of the sheet's lowest plane lie from 2.56 to 3.13 Å over the contact's top plane, and the barriers are means over places that differ by up to 0.10 eV", "in the second cell, the atoms of the sheet's lowest plane lie from 2.58 to 3.14 Å over the contact's top plane, and the barriers are means over places that differ by up to 0.05 eV", "in the slab's own method the sheet's conduction edge lies at +0.10 eV from the Fermi level, so with 0.1 eV of smearing electrons enter that band and hold the Fermi level there; the electron barrier uses HSE06's edge with its spin–orbit shift, which lies at +0.15 eV from that one", "the sheet is chemically bound, by over 1 J/m², so mixed states may lie in its gap, and the barriers only say where the free sheet's edges would lie"]}, "run_times": ["starting structure from the learned potential PET-MAD, 2 runs (80 to 94 atoms): 45 to 56 s each on 16 vCPUs (AMD EPYC, Intel Xeon).", "r²SCAN+rVV10 relaxation in our DFT code, 2 runs (80 to 94 atoms): 1,052 to 1,598 s each on 16 vCPUs (AMD EPYC).", "r²SCAN+rVV10 single point in our DFT code, 2 runs (80 to 94 atoms): 92 to 104 s each on 60 vCPUs (AMD EPYC).", "r²SCAN+rVV10 single points on the whole and its two parts in our DFT code, 2 runs (80 to 94 atoms): 364 to 458 s each on 16 vCPUs (AMD EPYC, Intel Xeon)."]}